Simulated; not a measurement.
{"formula": "BaB2Se6", "space_group": "Cmce", "property": "refractive index and optical absorption", "method": {"name": "r²SCAN by independent particles, moved to HSE06's gap, without excitons, local fields, phonons or spin–orbit coupling", "program": "dft", "known_error": "In our tests on 54 crystals with direct gaps over 1.2 eV, it missed the refractive index measured below the gap by 3% on average, while Abbe numbers were about a quarter too high, and absorption near the edge was often only half the measured."}, "notes": ["The onsets share the error of HSE06's gap. In our tests on 150 semiconductors to which it gave 1 to 4 eV, HSE06 missed the measured gap by 0.3 eV on average, and was up to about 1 eV too narrow in ionic ones.", "Coordinates of k are in the reciprocal axes of the conventional cell.", "The remaining notes are on the crystal's structure and ground state.", "The gap in r²SCAN is typically 20 to 30% too narrow, by our tests."], "values": {"refractive_index_at_long_wavelengths": 2.4, "electronic_permittivity": 5.76, "refractive_index_at_589_nm": 2.55, "refractive_index_at_589_nm_by_polarisation": {"along a": 2.6, "along b": 2.5, "along c": 2.56}, "birefringence_at_long_wavelengths": 0.071, "birefringence_at_589_nm": 0.096, "abbe_number": null, "onset_of_direct_absorption_at_1_per_μm_eV": 2.94, "onset_above_band_gap_eV": 0.22, "onset_of_direct_absorption_at_10_per_μm_eV": 3.39, "direct_absorption_at_589_nm_per_μm": 0, "efficiency_of_an_ideal_solar_cell_0.5_μm_thick_by_direct_absorption_percent": 5.9}, "structure": {"cell": {"a": 11.398, "b": 7.715, "c": 10.515}, "sites": [["Ba", "4a", 0, 0, 0], ["B", "8d", 0.3867, 0, 0], ["Se", "8f", 0, 0.0993, 0.3634], ["Se", "16g", 0.208, 0.1853, 0.5921]], "relaxed_in": "r²SCAN", "starting_structure": "a measured one from the Crystallography Open Database"}, "ground_state": {"method": "r²SCAN", "program": "dft", "energy_above_hull_meV_per_atom": 4, "magnetic_order": "none"}, "notes_on_the_results": {"notes": ["Every transition is moved up by 0.65 eV, which makes the least direct gap 2.72 eV, as in HSE06. That is also its band gap, to within 0.02 eV.", "The transition across r²SCAN's least direct gap, at the zone-boundary point k = (1, 0, 0), is weak: its Kane energy 2|p|²/m is 0.36 eV, as a mean over polarisations (0.00 along a, 0.00 along b and 1.1 along c). The first transition at that point whose mean Kane energy is 1 eV or more lies 0.94 eV higher.", "Some polarisation reaches 1 per μm at 2.76 eV, and at 3.16 eV all of them do, a spread of 0.40 eV. By axis, it is first reached at 3.04 eV along a, 3.16 eV along b and 2.76 eV along c.", "Up to 10 eV, the mean ε₂, smoothed, has peaks of 4.8 at 3.9 eV, 7.2 at 5.3 eV and 8.1 at 7.4 eV.", "The mean index rises by 0.1437 from 656 to 486 nm, for an Abbe number of 10.8, which doesn't count, since the crystal absorbs at or near those wavelengths.", "Sunlight (AM1.5G) offers 3.9 mA/cm² above the band gap of 2.71 eV, of which a film 500 nm thick on a mirror, with no reflection at its front, absorbs 2.7. With only the radiative loss of a perfect absorber with that gap, a film's efficiency would be 5.9%."]}, "run_times": {"this_property": ["HSE06 single point with band energies (18 atoms, 24 k-points, bands at 3 k-points): 51 s on 16 vCPUs (AMD EPYC).", "r²SCAN single point with independent-particle optics, 2 runs (18 atoms, 48 k-points): 26 s (1 k-point for the optics, 42 empty bands) and 11 min (94 empty bands) on 4 vCPUs (AMD EPYC).", "Together these used 59 vCPU-minutes."]}}